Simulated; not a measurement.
{"formula": "Cs2UBr6", "space_group": "Fm-3m", "property": "orbital make-up of the electronic states", "method": {"name": "r²SCAN+U (U = 1 eV on uranium), with Löwdin's projections of the states", "program": "dft", "known_error": "We haven't tested it with a U on an f shell, and without a U another choice of orbitals often changes a share by 10 to 60% of itself, and typically moves a centre by 0.1 eV, or by 0.3 for an early metal's d and 0.7 for a metal's p."}, "notes": ["The DFT code projects the states on free atoms' orbitals, made orthogonal by Löwdin's method, and our own script averages over energy, so counts and shares are approximate.", "A shell's centre is the mean energy of the middle 80% of its filled states, over all its element's atoms, and its marks are the means around their 10% and 90% points. Its count includes its share of the bonds, so a formally empty shell has one too.", "Energies are from the valence-band top, and states are counted down to −12 eV, or −17 for Cs 5p, U 6d and Br 4p. A shell may have gaps between its marks, so its centre is a mean and needn't be a level. Weight in a distant band can pull a mark far out, and the centre too.", "The U lowers the filled states of the shell that it acts on and raises the empty ones, so these figures depend on its size.", "In reality the 5f states of U are much changed by spin–orbit coupling and by correlation, which are left out, so their figures are only a rough guide.", "The shares of the highest filled and the lowest empty state are means over any states that are degenerate with them. Those within 0.3 eV can differ, since a flatter band nearby can outweigh that state.", "The rest of the states lies in shells that aren't named, such as most elements' outer s, or in no orbital, as between the atoms. Most metals' empty p shells aren't projected on, so their neighbours' counts and shares take in part of that weight.", "The empty d shell of Cs isn't projected on, so the other atoms' shares take in part of that weight.", "The d shell of U is wide enough to take in part of the neighbours' states, so its weight in the filled states can be too high.", "These states are calculated without spin–orbit coupling, which would split Br 4p and Cs 5p.", "The remaining notes are on the crystal's structure and ground state.", "The ground state's moments on uranium are the spins alone, without the orbital moments that spin–orbit coupling brings. The real moments on uranium, and their order, may be quite different, or they may vanish.", "In our tests on UO₂, CeO₂ and CeF₃, the gap in r²SCAN+U was about 1 to 3 eV too narrow (against the measured gaps in Chen and Kaltsoyannis, J. Phys. Chem. C 126, 11426, 2022; Lukens et al., Chemical Science, 2023; and Itoh et al., Journal of Luminescence, 2009).", "With spin–orbit coupling a gap in r²SCAN+U is usually too narrow, so it needn't be nearer the real one than the gap without.", "r²SCAN+U can choose the wrong magnetic order, or give one to a crystal that really has none.", "With a U, an order of the f orbitals can distort a crystal far more than it really does."], "caution": "The crystal's structure or ground state is in some doubt; see the notes after the results.", "values": {"filled_shells": {"Cs 5p": {"electrons_per_atom": 6.0, "centre_eV": -7.46, "lower_mark_eV": -7.5, "upper_mark_eV": -7.4}, "U 6d": {"electrons_per_atom": 2.3, "centre_eV": null, "lower_mark_eV": null, "upper_mark_eV": -2.2}, "U 5f": {"electrons_per_atom": 2.8, "centre_eV": -0.74, "lower_mark_eV": -1.9, "upper_mark_eV": -0.1}, "Br 4p": {"electrons_per_atom": 5.4, "centre_eV": -1.94, "lower_mark_eV": -2.9, "upper_mark_eV": -1.2}}, "shares_within_0.3_eV_of_the_valence_band_top_percent": {"U 5f": 79, "Br 4p": 20, "the rest": 1}, "shares_within_0.3_eV_of_the_conduction_band_bottom_percent": {"U 5f": 85, "Br 4p": 14, "the rest": 2}, "shares_of_the_highest_filled_state_percent": {"U 5f": 72, "Br 4p": 27}, "shares_of_the_lowest_empty_state_percent": {"U 5f": 88, "Br 4p": 11, "the rest": 2}, "other_spins_edge_below_the_valence_band_top_eV": 0.9, "other_spins_edge_above_the_conduction_band_bottom_eV": 1.0, "top_and_bottom_have_opposite_spins": false}, "structure": {"cell": {"a": 11.227}, "sites": [["Cs", "8c", 0.25, 0.25, 0.25], ["U", "4a", 0, 0, 0], ["Br", "24e", 0.2482, 0, 0]], "relaxed_in": "r²SCAN+U (U = 1 eV on uranium)", "starting_structure": "a calculated one from the Materials Project"}, "ground_state": {"method": "r²SCAN+U", "program": "dft", "energy_above_hull_meV_per_atom": 0, "magnetic_order": "ferromagnetic", "kind_of_order_is_decided_in_this_method": false}, "notes_on_the_results": {"notes": ["Part of U 6d lies far down, among the s bands, which pull its lower mark down to −14.2 eV, and can pull its centre too, which comes out at −4.26 eV, so neither is given as a value.", "The highest energy at which Cs 5p holds most of the states is −7.38 eV, and the next band begins 3.75 eV above that.", "The remaining notes are on the crystal's structure and ground state.", "The crystal's relaxation began in space group I4/mmm with 9 atoms in the primitive cell, and ended within 0.03 Å of the higher symmetry of space group Fm-3m.", "The magnetic order is undecided, since the lowest states are too close to rank with confidence. The spins lie 7.9 Å or more apart and hardly couple, so they would be paramagnetic at all but the lowest temperatures.", "The gap depends on the order: in r²SCAN+U and on the same k-points, another state, with opposed spins and no net moment, has a gap that is 0.09 eV wider.", "An order of the f orbitals strains the crystal by up to 0.4% and shifts atoms by up to 0.01 Å, which is averaged out in the structure that is given.", "The electrons with a U may settle in several states, and this is the lowest that a search found in this cell."]}, "run_times": {"this_property": ["r²SCAN+U single point with density of states (9 atoms, 5×5×5 k-mesh, 10×10×10 k-mesh for the density of states, spin-polarised): 63 s on 16 vCPUs (AMD EPYC)."]}}